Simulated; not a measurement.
{"formula": "LiSr3TaO6", "space_group": "R-3c", "property": "Seebeck coefficient against doping and temperature", "of": {"carriers": "holes"}, "method": {"name": "Boltzmann equation at a constant relaxation time, on HSE06's bands with spin–orbit coupling, as our own script fitted them to its levels and r²SCAN's", "program": "The DFT code and BoltzTraP2 26.3.1", "known_error": "In our only tests with gaps over 1 eV in r²SCAN, on three oxides and TiCoSb, whose gaps reach 2.2 eV, it fell short of all 14 measured coefficients, typically by a third."}, "notes": ["BoltzTraP2 interpolated the bands from 137 k-points that symmetry leaves distinct, and misses further points near the edges by about 1 meV.", "Each mass is that of one parabolic band with as many holes and the same conductivity or Seebeck coefficient.", "The values without an axis are for grains of all orientations side by side.", "While one sign of carrier conducts, the coefficient depends on how the relaxation time changes with energy, and not on its length. The second set of values has scattering in proportion to the density of states, which in doped crystals missed measurements by more, nearly always falling short, and sometimes had the wrong sign.", "Doping only moves the Fermi level in the static crystal's bands, which is crude at 10²¹ per cm³. Phonon drag and polarons are left out, and whether the crystal can be so doped or so heated isn't calculated.", "The remaining notes are on the crystal's structure and ground state.", "In a wide-gap oxide of Ti, V, Nb, Ta, Mo or W, the gap in r²SCAN is typically 0 to 15% below the measured edge of absorption, by our tests."], "caution": "Some of these results are doubtful; see the notes after them.", "values": {"net_doping_per_cm3": [1e+18, 1e+19, 1e+20, 1e+21], "seebeck_coefficient_microvolt_per_K": {"300 K": [720, 522, 325, 141], "600 K": [799, 601, 403, 209], "900 K": [843, 644, 446, 250]}, "seebeck_coefficient_with_scattering_by_density_of_states_microvolt_per_K": {"300 K": [665, 467, 271, 91], "600 K": [750, 552, 354, 161], "900 K": [800, 602, 404, 208]}, "seebeck_coefficient_by_axis_microvolt_per_K": {"a": {"300 K": [720, 522, 325, 145], "600 K": [807, 609, 411, 218], "900 K": [851, 653, 454, 258]}, "c": {"300 K": [721, 523, 325, 137], "600 K": [791, 593, 395, 199], "900 K": [834, 636, 437, 241]}}, "conductivity_over_relaxation_time_1e18_per_ohm_m_s": {"300 K": [0.0087, 0.087, 0.85, 7.5], "600 K": [0.0058, 0.058, 0.57, 5.3], "900 K": [0.0042, 0.042, 0.42, 3.9]}, "conductivity_over_relaxation_time_by_axis_1e18_per_ohm_m_s": {"a": {"300 K": [0.0063, 0.063, 0.62, 5.4], "600 K": [0.0044, 0.044, 0.43, 4.0], "900 K": [0.0033, 0.033, 0.33, 3.1]}, "c": {"300 K": [0.013, 0.13, 1.3, 12], "600 K": [0.0086, 0.086, 0.85, 7.7], "900 K": [0.006, 0.06, 0.59, 5.5]}}, "fermi_level_below_the_valence_band_top_eV": {"300 K": [-0.16, -0.1, -0.04, 0.04], "600 K": [-0.38, -0.26, -0.14, -0.01], "900 K": [-0.62, -0.44, -0.26, -0.08]}, "conductivity_mass_in_electron_masses": {"300 K": [3.2, 3.3, 3.3, 3.8], "600 K": [4.9, 4.9, 4.9, 5.4], "900 K": [6.7, 6.7, 6.8, 7.2]}, "seebeck_mass_in_electron_masses": {"300 K": [5.8, 5.8, 5.8, 5.6], "600 K": [5.3, 5.3, 5.3, 5.2], "900 K": [5.0, 5.0, 5.0, 4.9]}, "highest_power_factor_over_relaxation_time_1e10_W_per_m_K2_s": {"300 K": 15, "600 K": 23, "900 K": 24}, "doping_at_that_power_factor_per_cm3": {"300 K": 7e+20, "600 K": 1e+21, "900 K": 1e+21}, "seebeck_coefficient_at_that_power_factor_microvolt_per_K": {"300 K": 166, "600 K": 209, "900 K": 250}, "gap_of_these_bands_eV": 5.39}, "structure": {"cell": {"a": 9.81, "c": 11.176}, "sites": [["Li", "6a", 0, 0, 0.25], ["Sr", "18e", 0.3521, 0, 0.25], ["Ta", "6b", 0, 0, 0], ["O", "36f", 0.0246, 0.1761, 0.3957]], "relaxed_in": "r²SCAN", "starting_structure": "a calculated one from the Materials Project"}, "ground_state": {"method": "r²SCAN", "program": "dft", "energy_above_hull_meV_per_atom": 0, "magnetic_order": "none"}, "notes_on_the_results": {"notes": ["The bands are r²SCAN's, corrected by a fit to HSE06's own levels at 36 k-points. Near the edges the fit misses a point that is left out of it by about 2 meV, on average.", "The bands have a gap of 5.39 eV, against a gap of 4.34 eV in r²SCAN with spin–orbit coupling.", "Within 0.3 eV of their top, the valence bands have maxima at the zone-boundary point k = (0.5, 0.5, 0) (3 valleys), at a point near k = (0, 0, 1.05) (2 valleys, 0.10 eV lower) and at Γ (one valley, 0.21 eV lower). Here k is in the reciprocal axes of the conventional cell. Valleys with a barrier of under 15 meV between them count as one.", "The highest power factor is sought among the dopings of 10¹⁷ to 10²¹ per cm³ that give the coefficient the carriers' own sign, and leave the Fermi level within 0.5 eV of the gap. At 600 and 900 K it is still rising at one of those limits."]}, "run_times": {"this_property": ["r²SCAN+SOC single point with band energies, 7 runs (22 atoms, 32 k-points): from 14 s (bands at 6 k-points) to 70 s (bands at 49 k-points) on 16 vCPUs (Intel Xeon), summing to 3.7 min.", "Gaussian-process model of a hybrid's correction to the bands, 3 runs: 1 s each on 4 vCPUs (AMD EPYC), summing to 3 s.", "HSE06+SOC single point with band energies, 5 runs (22 atoms, 3×3×3 k-mesh, bands at 6 k-points, light settings): 62 s to 3.7 min each on 32 vCPUs, summing to 12 min.", "BoltzTraP2, band interpolation and Boltzmann transport (22 atoms, 22 bands, 137 irreducible k-points): 3 s on 4 vCPUs (AMD EPYC).", "BoltzTraP2, band interpolation and search for valleys (22 atoms, 22 bands, 137 irreducible k-points): 2 s on 4 vCPUs (AMD EPYC).", "Together these used 7.4 vCPU-hours."]}}